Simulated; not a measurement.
{"formula": "C11H9FN2O2", "space_group": "P-1", "property": "electric field gradients and quadrupole couplings", "method": {"name": "r²SCAN+rVV10", "program": "dft", "known_error": "In our tests on 74 crystals, 83 quadrupole couplings of various elements lay typically 10% from the measured ones, and within 25% four times in five, though small ones can be far off."}, "notes": ["The gradients are for atoms at rest. Vzz is the tensor's principal value of largest size. A coupling is the size of eQVzz/h, for the isotope's tabulated quadrupole moment Q (Stone, IAEA, INDC(NDS)-0833, 2021). A site's number counts its element's sites in the structure's order.", "Our tests had no ²H, and no ¹⁴N in a molecule. Where water or a CH₃, NH₃ or NH₄ group turns, a measured coupling is an average, and can be far smaller.", "The remaining notes are on the crystal's structure and ground state.", "In a crystal of molecules, the gap in r²SCAN+rVV10 was typically 35 to 45% narrower than by G₀W₀ in our tests."], "caution": "Some of these results are doubtful; see the notes after them.", "values": {"sites": {"C1": {"Vzz_1e21_V_per_m2": -3.02, "asymmetry": 0.42}, "C2": {"Vzz_1e21_V_per_m2": 4.4, "asymmetry": 0.32}, "C3": {"Vzz_1e21_V_per_m2": 2.73, "asymmetry": 0.93}, "C4": {"Vzz_1e21_V_per_m2": 3.8, "asymmetry": 0.33}, "C5": {"Vzz_1e21_V_per_m2": 2.94, "asymmetry": 0.14}, "C6": {"Vzz_1e21_V_per_m2": 3.25, "asymmetry": 0.01}, "C7": {"Vzz_1e21_V_per_m2": 1.96, "asymmetry": 0.74}, "C8": {"Vzz_1e21_V_per_m2": 2.6, "asymmetry": 0.61}, "C9": {"Vzz_1e21_V_per_m2": 2.99, "asymmetry": 0.16}, "C10": {"Vzz_1e21_V_per_m2": 2.68, "asymmetry": 0.17}, "C11": {"Vzz_1e21_V_per_m2": 2.99, "asymmetry": 0.11}, "H1": {"Vzz_1e21_V_per_m2": 2.67, "asymmetry": 0.07, "isotope": "2H", "quadrupole_coupling_size_MHz": 0.185, "highest_NQR_line_MHz": 0.141}, "H2": {"Vzz_1e21_V_per_m2": 2.74, "asymmetry": 0.09, "isotope": "2H", "quadrupole_coupling_size_MHz": 0.189, "highest_NQR_line_MHz": 0.146}, "H3": {"Vzz_1e21_V_per_m2": 2.9, "asymmetry": 0.07, "isotope": "2H", "quadrupole_coupling_size_MHz": 0.2, "highest_NQR_line_MHz": 0.154}, "H4": {"Vzz_1e21_V_per_m2": 2.81, "asymmetry": 0.06, "isotope": "2H", "quadrupole_coupling_size_MHz": 0.194, "highest_NQR_line_MHz": 0.148}, "H5": {"Vzz_1e21_V_per_m2": 2.72, "asymmetry": 0.08, "isotope": "2H", "quadrupole_coupling_size_MHz": 0.188, "highest_NQR_line_MHz": 0.145}, "H6": {"Vzz_1e21_V_per_m2": 2.87, "asymmetry": 0.07, "isotope": "2H", "quadrupole_coupling_size_MHz": 0.199, "highest_NQR_line_MHz": 0.152}, "H7": {"Vzz_1e21_V_per_m2": 2.55, "asymmetry": 0.2, "isotope": "2H", "quadrupole_coupling_size_MHz": 0.176, "highest_NQR_line_MHz": 0.141}, "H8": {"Vzz_1e21_V_per_m2": 2.94, "asymmetry": 0.06, "isotope": "2H", "quadrupole_coupling_size_MHz": 0.203, "highest_NQR_line_MHz": 0.155}, "H9": {"Vzz_1e21_V_per_m2": 2.79, "asymmetry": 0.06, "isotope": "2H", "quadrupole_coupling_size_MHz": 0.193, "highest_NQR_line_MHz": 0.148}, "O1": {"Vzz_1e21_V_per_m2": -14.7, "asymmetry": 0.27, "isotope": "17O", "quadrupole_coupling_size_MHz": 9.13, "highest_NQR_line_MHz": 2.7}, "O2": {"Vzz_1e21_V_per_m2": -12.4, "asymmetry": 0.74, "isotope": "17O", "quadrupole_coupling_size_MHz": 7.69, "highest_NQR_line_MHz": 2.13}, "N1": {"Vzz_1e21_V_per_m2": -7.45, "asymmetry": 0.09, "Vzz_axis": "at 90° to its shortest bond (to C)", "isotope": "14N", "quadrupole_coupling_size_MHz": 3.68, "highest_NQR_line_MHz": 2.85}, "N2": {"Vzz_1e21_V_per_m2": -5.78, "asymmetry": 0.59, "Vzz_axis": "at 88° to the line to its nearest atom, an H", "isotope": "14N", "quadrupole_coupling_size_MHz": 2.85, "highest_NQR_line_MHz": 2.56}, "F": {"Vzz_1e21_V_per_m2": 28.8, "asymmetry": 0.1}}}, "structure": {"cell": {"a": 5.845, "b": 8.368, "c": 10.089, "alpha": 107.42, "beta": 93.32, "gamma": 97.67}, "sites": [["C", "2i", 0.0357, 0.145, 0.2725], ["C", "2i", 0.0731, 0.9889, 0.2705], ["C", "2i", 0.0712, 0.1122, 0.6641], ["C", "2i", 0.1926, 0.6202, 0.6676], ["C", "2i", 0.257, 0.3635, 0.0237], ["C", "2i", 0.2919, 0.4907, 0.1521], ["C", "2i", 0.2984, 0.8761, 0.6036], ["C", "2i", 0.3874, 0.6298, 0.7757], ["C", "2i", 0.4009, 0.2404, -0.0041], ["C", "2i", 0.4216, 0.7561, 0.9048], ["C", "2i", 0.4674, 0.493, 0.2522], ["H", "2i", 0.0316, 0.553, 0.6873], ["H", "2i", 0.1485, 0.2236, 0.2274], ["H", "2i", 0.1213, 0.3619, 0.9451], ["H", "2i", 0.1829, 0.5886, 0.1765], ["H", "2i", 0.2333, 0.5515, 0.5638], ["H", "2i", 0.31, 0.8525, 0.9294], ["H", "2i", 0.3627, 0.0967, 0.5554], ["H", "2i", 0.379, 0.1424, 0.8956], ["H", "2i", 0.4915, 0.591, 0.3527], ["O", "2i", 0.0413, 0.2508, 0.6549], ["O", "2i", 0.4625, 0.8156, 0.5479], ["N", "2i", 0.1475, 0.7879, 0.6664], ["N", "2i", 0.2542, 0.034, 0.6078], ["F", "2i", 0.2532, 0.9238, 0.2113]], "relaxed_in": "r²SCAN+rVV10", "starting_structure": "a measured one from the Crystallography Open Database"}, "ground_state": {"method": "r²SCAN+rVV10", "program": "dft", "energy_above_hull_meV_per_atom": 248, "magnetic_order": "none"}, "notes_on_the_results": {"notes": ["By Löwdin's projections, N1's p orbital along the axis of Vzz holds 1.53 electrons, and the two across it 1.19 each on average; N2's p orbital along the axis of Vzz holds 1.55 electrons, and the two across it 1.26 each on average. These counts move charge from anions to cations, so they compare only between sites with like neighbours, and to about 0.03 electron. In our tests such counts followed large changes of a gradient, but not always those of about 10%.", "Where the asymmetry is near 1, Vzz's sign and axis say little.", "The remaining notes are on the crystal's structure and ground state.", "Its volume ends 7% smaller than in the measured structure from which it began. The calculation leaves out thermal and zero-point expansion."]}, "run_times": {"this_property": ["r²SCAN+rVV10 single point with electric field gradients (50 atoms, 96 k-points): 24 s on 16 vCPUs (AMD EPYC).", "r²SCAN+rVV10 single point (50 atoms, 96 k-points): 34 s on 16 vCPUs (AMD EPYC).", "Together these used 15 vCPU-minutes."]}}